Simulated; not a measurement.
{"fragment": "Ru(acac)3", "formula": "RuC15H21O6", "covered_by": "CH3CH(CH2)CH3*, 3 in the cell, or 1.9 a nm²", "abbreviations": {"CH3CH(CH2)CH3": "isobutyl, C4H9", "acac": "acetylacetonate, C5H7O2"}, "face": "RuAl(100)", "about": "Part of a network of reactions for the thermal atomic layer deposition of RuAl on itself. The slab was cut from the crystal at rev-vdW-DF2's lattice (a = 2.993 Å), and is 8.8 Å thick, with its lowest 57% of atoms held and Al outermost. In rev-vdW-DF2 it had the lowest surface energy of 8 endings of 5 low-index faces that aren't polar, each in its smallest cell, at chemical potentials midway between those of the film's equilibria with its two neighbouring solids. In rev-vdW-DF2's tests of this slab with Cl, CO and an adatom, a finer k-mesh than the energies' moved an energy of adsorption by up to 0.02 eV (0.9%), a wider cell (where the site was the same) by 0.02 eV (0.9%), and more held layers by 0.02 eV (1.2%), where the percentages are of those energies' mean size.", "method": "Plane-wave PAW DFT in our DFT code. rev-vdW-DF2 made the structures and vibrations, from starts that learned potentials proposed, and r²SCAN+rVV10, optB88-vdW and RPBE are single points on those structures. optB88-vdW is close kin to rev-vdW-DF2, so their agreement shows little. RPBE has no dispersion, so it binds large fragments too weakly, to the slab and to each other. A star marks what is adsorbed. Energies are electronic, with no zero-point energy unless they say so. PET-MAD ran with D3 dispersion. The slab is Al72Ru54, with its lowest 72 atoms held, in a cell of 1.61 nm² by 30 Å, with a dipole correction. Its k-mesh is 2×2 shifted for structures and 3×3 for energies, which are extrapolated from a Gaussian smearing of 0.2 eV. Each energy had a search for lower electronic states. rev-vdW-DF2's also tested for a magnet, and the other methods have spin only where it found one. In a bond or a structure the slab's atoms are marked (s) and the layer's (l), and z is from the slab's highest atom under the layer alone. Atoms count as bonded within 1.22 times the sum of their covalent radii plus 0.1 Å, and hollows of different stacking aren't told apart. Wavenumbers are with the slab held still, so by the reduced mass the stretch of a bond to one of its atoms is too low, by up to about half where that atom is much the lighter. The layer is held still too, so the stretch of a heavy atom's bond to one of its light atoms can be several times too low. The layer's copies are spectators, and whatever the equation names is added to them. Every structure has that same count, which stay whole on the slab but are arranged anew, and its energy is taken against the layer alone, as its own search arranged it, which needn't be the lowest way. What is added can squeeze the spectators into the rest of a small cell, which can cost more than on a wide face at this coverage. Only a metal atom that is added, bare or in a complex, may bond to spectators, and not if one of its ligands is their like. Any other bond to one counts as another species, and so as another step. Whether such a layer would form, or last at a process's temperature, isn't tested here.", "the_layer_alone_in_rev-vdW-DF2": {"copies_by_their_bonds": {"C to 1 Al": 3}}, "known_errors": ["Against 9 binding energies of H, O and small molecules on Ru, Rh and Ir, derived from measurements, the mean absolute error was 0.33 eV (29% of the mean size) in rev-vdW-DF2, 0.49 (43%) in r²SCAN+rVV10, 0.33 (29%) in optB88-vdW and 0.29 (25%) in RPBE. In rev-vdW-DF2, all of them were too strong. RPBE's error is mostly that of NH₃ and two alkanes, which it binds too weakly or not at all. In rev-vdW-DF2, 7 differences between them of over 0.2 eV (0.61 on average) were 25% off, and 100% had the right sign. So rev-vdW-DF2 missed our pass mark (0.2 eV and 25%, with differences under 50% off and 85% right in sign). Trends between faces are barely tested. No measured case had a halogen, a precursor or a large ligand, or was on Mo or a compound.", "In all 26 whole reactions that were checked against tabulated enthalpies (of metal halides, carbonyls and RuO₄), all four methods put the way from the gaseous precursor to the film too far uphill, by a mean 1.6 to 1.9 eV a molecule (47% to 57% of the mean size). Their spread doesn't show this error, and how it's shared among the steps is unknown.", "That check is of clean faces. Among spectators only two values were checked, water's binding among O on Ru and CO's barrier to burning among O on Rh (with 0.44 of a layer, against the measured 0.5), and the mean absolute error was 0.18 eV (20% of the mean size) in rev-vdW-DF2, 0.33 (37%) in r²SCAN+rVV10, 0.18 (21%) in optB88-vdW and 0.27 (30%) in RPBE. These are too few for a pass.", "A lower arrangement may exist. A fragment that is no step's reactant has seldom had such a start.", "Of 161 random states and tops on covered faces, a search twice as long from another seed found one lower by over 0.1 eV for 29 (18%), by 1.12 eV at most, and only a higher one for 25. It found one for 1 of the 2 that had none.", "In 14 random cases with no spin in the narrower cells, VASP's r²SCAN+rVV10 gave the saddles' heights over their two ends within 0.008 eV of this program's on average (1.0% of their mean size), and 0.04 eV at worst."], "search": "The learned potential PET-MAD relaxed 56 starts, and then 32 changes to the lowest. The starts brought the free molecule down onto the layer or into a hole in it, or took its poses from the clean face, so a lower form may lie behind a barrier. Another learned potential relaxed the lowest again. DFT relaxed 4 of the proposed structures.", "reaction": "Ru(acac)3(g) → Ru(acac)3*", "its_energy_eV": {"covered": {"rev-vdW-DF2": -3.66, "r²SCAN+rVV10": -3.62, "optB88-vdW": -4.21, "RPBE": -0.12, "range": "4.09 eV, 141% of their mean size (0.59 eV without RPBE)", "signs": "agree"}, "clean": {"r²SCAN+rVV10": -3.42, "optB88-vdW": -3.85, "RPBE": -0.87}}, "rise_from_the_clean_face_eV": {"r²SCAN+rVV10": -0.2, "optB88-vdW": -0.36, "RPBE": 0.75, "signs": "differ, but only by RPBE's"}, "in_rev-vdW-DF2": {"bonded": "C to 1 Al; O to 1 Al (×3)", "bonded_on_the_clean_face": "C to 1 Al; O to 1 Al (×3)", "bonds_to_the_slab_Å": {"C20–Al(s)": [2.14], "O21–Al(s)": [1.84], "O29–Al(s)": [1.85], "O43–Al(s)": [1.91]}, "own_bonds_Å": {"C2–C6": 1.51, "Ru1–O7": 2.0, "C6–O7": 1.29, "C6–C8": 1.41, "C8–C10": 1.4, "C10–C11": 1.51, "Ru1–O15": 1.99, "C10–O15": 1.29, "C16–C20": 1.52, "Ru1–O21": 2.09, "C20–O21": 1.46, "C20–C22": 1.46, "C22–C24": 1.38, "C24–C25": 1.5, "Ru1–O29": 2.23, "C24–O29": 1.39, "C30–C34": 1.5, "Ru1–O35": 2.0, "C34–O35": 1.27, "C34–C36": 1.42, "C36–C38": 1.38, "C38–C39": 1.5, "Ru1–O43": 2.38, "C38–O43": 1.34}, "bader_charge_e": -2.48, "bader_charges_e": {"Ru1": 1.29, "C2": 0.02, "C6": 0.72, "O7": -1.07, "C8": -0.06, "C10": 0.71, "C11": 0.02, "O15": -1.06, "C16": 0.03, "C20": -0.04, "O21": -1.24, "C22": -0.1, "C24": 0.33, "C25": 0.02, "O29": -1.28, "C30": 0.01, "C34": 0.77, "O35": -1.08, "C36": -0.03, "C38": 0.62, "C39": 0.0, "O43": -1.31}, "work_function_eV": {"the_layer_alone": 3.75, "with_it": 3.43}, "to_the_nearest_spectators_Å": ["H28–H(l) 2.08", "O35–H(l) 2.47", "C36–H(l) 2.61"], "structure_Å": "Ru1 0.00 0.00 2.79; C2 -1.58 2.66 5.75; H3 -1.00 3.51 5.36; H4 -2.65 2.87 5.55; H5 -1.45 2.60 6.84; C6 -1.16 1.38 5.07; O7 -0.73 1.52 3.87; C8 -1.28 0.17 5.78; H9 -1.64 0.24 6.80; C10 -1.00 -1.11 5.28; C11 -1.20 -2.32 6.15; H12 -0.25 -2.87 6.25; H13 -1.92 -3.01 5.66; H14 -1.58 -2.06 7.14; O15 -0.58 -1.38 4.10; C16 -3.64 -1.13 2.74; H17 -3.25 -0.79 3.72; H18 -4.27 -2.02 2.91; H19 -4.30 -0.33 2.36; C20 -2.52 -1.42 1.76; O21 -1.70 -0.22 1.60; C22 -1.76 -2.63 2.06; H23 -2.36 -3.45 2.49; C24 -0.41 -2.87 1.98; C25 0.24 -4.04 2.68; H26 0.61 -3.68 3.66; H27 1.11 -4.42 2.11; H28 -0.47 -4.86 2.85; O29 0.48 -1.86 1.65; C30 3.46 0.69 5.27; H31 3.75 1.58 5.84; H32 4.35 0.34 4.71; H33 3.15 -0.11 5.95; C34 2.35 0.99 4.30; O35 1.64 -0.01 3.93; C36 2.12 2.32 3.87; H37 2.55 3.10 4.50; C38 1.38 2.77 2.80; C39 1.09 4.23 2.70; H40 0.00 4.38 2.54; H41 1.40 4.77 3.61; H42 1.58 4.71 1.83; O43 0.91 1.98 1.83; Al(s) -3.31 -1.83 -0.19; Al(s) -1.32 0.23 -0.14; Al(s) 0.87 -1.80 -0.16; Al(s) 0.87 2.32 -0.05; H(l) -2.36 -5.57 2.35; H(l) 2.72 -2.23 3.75; H(l) 4.28 2.02 2.44"}, "run_times": ["a search for a fragment's layers with the learned potential PET-MAD (269 atoms): 10,760 s on 16 vCPUs (AMD EPYC).", "anneals by molecular dynamics, and relaxations with a learned potential, and not DFT (165 atoms): 103 s on one shared H100.", "relaxations with a learned potential, and not DFT, 2 runs (165 to 208 atoms): 2 s each on one shared H100.", "rev-vdW-DF2 relaxation of a slab in our DFT code, 8 runs (165 to 208 atoms): 365 to 2,138 s each on 16 vCPUs (AMD EPYC, Intel Xeon).", "rev-vdW-DF2 single point on a slab in our DFT code, with a search for lower electronic states, 3 runs (165 atoms): 59 to 445 s each on 16 vCPUs (AMD EPYC, Intel Xeon).", "a search for a fragment's poses with the learned potential PET-MAD (169 atoms): 2,971 s on 16 vCPUs (AMD EPYC).", "a search for a fragment's poses among spectators with the learned potential PET-MAD (208 atoms): 1,293 s on 16 vCPUs (AMD EPYC).", "r²SCAN+rVV10 single point on a slab in our DFT code, with a search for lower electronic states (165 atoms): 308 s on 16 vCPUs (AMD EPYC).", "optB88-vdW single point on a slab in our DFT code, with a search for lower electronic states (165 atoms): 137 s on 16 vCPUs (AMD EPYC).", "RPBE single point on a slab in our DFT code, with a search for lower electronic states (165 atoms): 91 s on 16 vCPUs (AMD EPYC).", "rev-vdW-DF2 single point on a slab in our DFT code, with a search for lower electronic states (208 atoms): 329 s on 32 vCPUs (AMD EPYC).", "rev-vdW-DF2 force constants of an adsorbate by finite differences in our DFT code, 8 runs (208 atoms): 939 to 5,797 s each on 16 vCPUs (AMD EPYC, Intel Xeon).", "r²SCAN+rVV10 single point on a slab in our DFT code, with a search for lower electronic states (208 atoms): 173 s on 32 vCPUs (AMD EPYC).", "optB88-vdW single point on a slab in our DFT code, with a search for lower electronic states (208 atoms): 248 s on 32 vCPUs (Intel Xeon).", "RPBE single point on a slab in our DFT code, with a search for lower electronic states (208 atoms): 115 s on 32 vCPUs (Intel Xeon)."]}